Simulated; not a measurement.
{"formula": "BaAl(BO3)F2", "space_group": "P-62c", "property": "point defect", "of": {"defect": "V on Al's site"}, "method": {"name": "DD-RSH-CAM supercell at one k-point, with the atoms held where r²SCAN left them after a search in PBEsol, and corrected for its size", "program": "Our DFT code for the hybrid's energies, with VASP 6.6.1 for the search and the defect's orbitals, our DFT code for the band gap and the permittivities, and pydefect 0.10.1 for the correction", "known_error": "Only four levels of V to Ni in semiconductors were checked, which were 0.5 eV from measured ones on average and up to 1.2. Those checks against measurement, and any on this hybrid's levels in the notes, took its energies from VASP, and weren't repeated with our DFT code's, which are used here."}, "notes": ["Charges from +2 to −2 were calculated, in a supercell of 64 atoms whose images lie 9.8 Å apart. There, at one mean-value k-point, away from Γ, VASP relaxed 27 defect structures with PBEsol, and then, with r²SCAN, the best at each charge that the defect held. A relaxation stops, often at its first step in the second functional, once it is predicted to gain under 4 meV more in the first or 8 meV in the second, and that gain is counted. One that runs out of steps may have up to 50 meV left. The size correction (after Kumagai and Oba) uses a static permittivity of 8.7 to 9.3 by axis.", "Where V has a partly filled d or f shell, its levels are less sure, since its structures and spins come from semilocal functionals, and a hybrid too can misplace such a shell.", "Only the nearest neighbours are listed, so longer bonds may be left out.", "The remaining notes are on the crystal's structure and ground state.", "The gap in r²SCAN is typically 20 to 30% too narrow, by our tests."], "caution": "Some of these results are doubtful; see the notes after them.", "structure": {"cell": {"a": 4.887, "c": 9.373}, "sites": [["Ba", "2a", 0, 0, 0], ["Al", "2c", "1/3", "2/3", 0.25], ["B", "2d", "2/3", "1/3", 0.25], ["O", "6h", 0.3829, 0.0555, 0.25], ["F", "4f", "1/3", "2/3", 0.0538]], "relaxed_in": "r²SCAN", "starting_structure": "a measured one from the Crystallography Open Database"}, "values": {"host_band_gap_eV": 10.95, "stable_charges": [2, 1, 0, -1, -2], "transition_levels": [{"charges": "+2/+1", "above_valence_band_eV": 2.06, "below_conduction_band_eV": 8.89}, {"charges": "+1/0", "above_valence_band_eV": 4.15, "below_conduction_band_eV": 6.8}, {"charges": "0/-1", "above_valence_band_eV": 7.3, "below_conduction_band_eV": 3.65}, {"charges": "-1/-2", "above_valence_band_eV": 10.61, "below_conduction_band_eV": 0.34}]}, "ground_state": {"method": "r²SCAN", "program": "our DFT code", "energy_above_hull_meV_per_atom": 0, "magnetic_order": "none"}, "notes_on_the_results": {"notes": ["VASP then ran DD-RSH-CAM on five of the defect's structures and on the perfect cell, with the atoms held. Those are the states that were stable in r²SCAN or might become so, with any other spin that lay lowest in PBEsol but that neither of the two could hold, and the hybrid hasn't tested any other charge. The valence-band top is the perfect cell's highest level, moved by r²SCAN's step from its k-point to the true top, and the gap of 10.9 eV is DD-RSH-CAM's by our DFT code. DD-RSH-CAM's share of exact exchange falls from 100% at short range to 38% at long range, which is the inverse of the crystal's electronic permittivity, and is half way between at 0.3 Å. Our DFT code then ran each of VASP's DD-RSH-CAM supercells again, with its own PAW files, starting from VASP's spins, and sought no other spin. The hybrid's energies and forces, the potentials for its size corrections and the perfect cell's levels are all our DFT code's. VASP's runs give only the shapes and heights of the defect's orbitals, which decide whether a state counts, and the atoms' shares of the spin.", "As the Fermi level rises through the gap, the defect's charge goes from +2 to +1, then 0, then −1, then −2. (+2/+1) lies 2.06 eV above the valence-band top and 8.89 eV below the conduction-band bottom. (+1/0) lies 4.15 eV above the valence-band top and 6.80 eV below the conduction-band bottom. (0/−1) lies 7.30 eV above the valence-band top and 3.65 eV below the conduction-band bottom. (−1/−2) lies 10.61 eV above the valence-band top and 0.34 eV below the conduction-band bottom.", "At a charge of +2, it has 3 O at 1.74 Å and 2 F at 1.85 Å, where Al had 3 O at 1.79 Å and 2 F at 1.84 Å. At a charge of +1, with one unpaired electron and 92% of the atoms' spin on one V, it has 3 O at 1.78 to 1.84 Å and 2 F at 1.91 Å, where Al had 3 O at 1.79 Å and 2 F at 1.84 Å. At a charge of 0, with two unpaired electrons and 97% of the atoms' spin on one V, it has 3 O at 1.89 Å and 2 F at 2.00 Å, where Al had 3 O at 1.79 Å and 2 F at 1.84 Å. At a charge of −1, with three unpaired electrons and 98% of the atoms' spin on one V, it has 3 O at 2.00 to 2.06 Å and 2 F at 2.06 Å, where Al had 3 O at 1.79 Å and 2 F at 1.84 Å. At a charge of −2, with four unpaired electrons and 95% of the atoms' spin on one V, it has 3 O at 2.10 to 2.13 Å and 2 F at 2.14 Å, where Al had 3 O at 1.79 Å and 2 F at 1.84 Å.", "At a charge of +2, DD-RSH-CAM leaves a force of 1.7 eV/Å, net of any in the perfect cell, on an atom, so that state might gain up to some tenths of an eV by relaxing.", "In the study in r²SCAN, the last electron at a charge of −2 is bound hardly more deeply, if at all, than one that traps itself in the perfect crystal, which gains 1.10 eV with its self-interaction avoided. So it may belong or pass to the host, and that charge may not be stable. In our tests on nine oxides of Zn, Cd or main-group metals, DD-RSH-CAM's gap was always wider than the measured one, by 0.7 eV on average. So this gap may be too wide, and levels may lie nearer one edge or both than is given.", "The remaining notes are on the crystal's structure and ground state.", "The crystal's relaxation began in space group P-6 with 16 atoms in the primitive cell, and ended within 0.03 Å of the higher symmetry of space group P-62c."]}, "run_times": {"this_property": ["Our DFT code, r²SCAN DFPT permittivity and Born charges with their ground state (16 atoms, 75 k-points, further k-points of its own for the field's response): 13 s on 16 vCPUs (AMD EPYC).", "Our DFT code, RPA@r²SCAN dielectric matrix at one q-point with its ground state (16 atoms, 4 k-points, 809 empty bands, 150 eV screening cutoff): 9 s on 16 vCPUs (AMD EPYC).", "Our DFT code, DD-RSH-CAM single point (16 atoms, 32 k-points): 23 s on 16 vCPUs (AMD EPYC).", "Our DFT code, DD-RSH-CAM's screened stand-in single point with band energies (16 atoms, 32 k-points, bands at 2 k-points): 34 s on 16 vCPUs (AMD EPYC).", "Our DFT code, r²SCAN single point (16 atoms, 75 k-points): 14 s on 4 vCPUs (AMD EPYC).", "Our DFT code, HSE06 single point with band energies (16 atoms, 32 k-points, bands at 2 k-points): 30 s on 16 vCPUs (AMD EPYC).", "Our DFT code, r²SCAN single point with band energies (16 atoms, 108 k-points, bands at 4 k-points): 13 s on 4 vCPUs (AMD EPYC).", "Our DFT code, r²SCAN DFPT Γ-point phonons, permittivity and Born charges with their ground state (16 atoms, 75 k-points, further k-points of its own for the field's response): 26 s on 16 vCPUs (AMD EPYC).", "pydefect, finite-size charge corrections, 32 runs: 2 to 4 s each on 4 vCPUs (AMD EPYC), summing to 88 s.", "Our DFT code, DD-RSH-CAM single point of a supercell, 6 runs (64 atoms, 1 k-point): from 1.9 min to 22 min (spin-polarised) on 4 vCPUs (Intel Xeon), summing to 51 min.", "Its runs, timed or not, include those on the perfect crystal, and the semilocal search for the defect's structures."]}}